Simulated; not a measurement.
{"formula": "NaRhSe2", "space_group": "P-3m1", "property": "spin–orbit splittings at the band edges", "method": {"name": "r²SCAN with spin–orbit coupling", "program": "dft", "known_error": "In our tests on 11 semiconductors with no atom heavier than tellurium, r²SCAN's split-off energies were typically 5% under the measured ones (in Carrier and Wei, arXiv:cond-mat/0403409), while its gaps are usually too narrow, and its spin splittings have had only one test against measurement (Sakano et al., arXiv:1205.3005)."}, "notes": ["The bands, and so the gap, were made self-consistent with spin–orbit coupling, with no atom moved.", "The crystal has an inversion, which with time reversal keeps every level twofold, so no band's spins are split.", "Coordinates of k are in the reciprocal axes of the conventional cell."], "structure": {"cell": {"a": 3.781, "c": 6.592}, "sites": [["Na", "1a", 0, 0, 0], ["Rh", "1b", 0, 0, 0.5], ["Se", "2d", "1/3", "2/3", 0.3091]], "relaxed_in": "r²SCAN", "starting_structure": "a calculated one, made by putting other elements into a structure from the Materials Project or the Crystallography Open Database and relaxing it with the learned potential PET-OMat"}, "values": {"r²SCAN_gap_without_the_coupling_eV": 0.9, "r²SCAN_gap_with_the_coupling_eV": 0.88, "valence_top_at": "near k = (0.14, 0.01, 0.44)", "conduction_bottom_at": "near k = (0.27, 0, 0.31)", "valence_spin_splitting_meV": 0, "valence_spin_splitting_coefficient_α_eV_Å": 0, "conduction_spin_splitting_meV": 0, "conduction_spin_splitting_coefficient_α_eV_Å": 0}, "ground_state": {"method": "r²SCAN", "program": "dft", "energy_above_hull_meV_per_atom": 0, "magnetic_order": "none"}, "notes_on_the_results": {"notes": ["Without the coupling, neither edge is a threefold level that lies clear of the other bands, so no split-off energy is given.", "The remaining notes are on the crystal's structure and ground state.", "At its size, the gap in r²SCAN is typically 20 to 40% too narrow, by our tests, and can be under half the real one."]}, "run_times": {"this_property": ["r²SCAN+SOC single point with band energies (4 atoms, 196 k-points, with a search for the band edges over many further k-points): 3 s on 16 vCPUs (AMD EPYC)."]}}